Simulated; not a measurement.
{"formula": "Y2Pt4Ge3Sb", "space_group": "P-4m2", "property": "Bader charges", "method": {"name": "r²SCAN, with Bader's analysis of the density", "program": "our DFT code", "known_error": "In our tests on over 100 crystals, our DFT code's and VASP's mean charges of an element differed by 0.01 e in the median, and by about 0.3 e at most, in perchlorates, where our DFT code's match a calculation with all the electrons."}, "notes": ["Sites are numbered by element in the order of the structure's list, and are given only where an element's atoms differ by 0.05 e or more.", "A Bader charge is not an oxidation state: in a salt it's usually smaller, and in an alloy it also counts how the atoms share the space.", "Our own script averages the atoms' charges, and gives any maximum of the density on a bond between two like atoms of a non-metal or metalloid to those atoms.", "Electrons between the atoms, as in an electride, count as an atom's unless the density has a maximum there.", "The values leave out spin–orbit coupling."], "structure": {"cell": {"a": 4.181, "c": 11.008}, "sites": [["Y", "2g", 0, 0.5, 0.2273], ["Pt", "1a", 0, 0, 0], ["Pt", "1b", 0.5, 0.5, 0], ["Pt", "2g", 0, 0.5, 0.6504], ["Ge", "1c", 0.5, 0.5, 0.5], ["Ge", "2g", 0, 0.5, 0.8685], ["Sb", "1d", 0, 0, 0.5]], "relaxed_in": "r²SCAN", "starting_structure": "a calculated one from the Alexandria database"}, "values": {"mean_charges_e": {"Y": 1.82, "Pt": -1.16, "Ge": 0.2, "Sb": 0.39}, "charges_of_unlike_sites_e": {"Pt1": -0.95, "Pt2": -0.95, "Pt3": -1.38}, "mean_basin_volumes_Å3": {"Y": 15.8, "Pt": 23.2, "Ge": 15.8, "Sb": 20.7}}, "ground_state": {"method": "r²SCAN", "program": "our DFT code", "energy_above_hull_meV_per_atom": 101, "magnetic_order": "none"}, "run_times": {"this_property": ["Our DFT code, r²SCAN single point with Bader charges (10 atoms, 432 k-points): 30 s on 4 vCPUs (AMD EPYC)."]}}